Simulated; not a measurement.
{"material": "amorphous Ga₇₀Ge₃₀ oxide", "nominal_atomic_percent": {"Ga": 26.42, "Ge": 11.32, "O": 62.26}, "how_its_cells_were_made": "The learned potential PET-MAD-S 1.6 cooled 6 melts of about 98 atoms (starting temperature 3000 to 3800 K) at 66 to 83 K/ps, with its pressure corrected to DFT's, to 45% of their starting temperature, and then to 300 K in a few ps. VASP, in r²SCAN+rVV10 without spin, then relaxed each glass's atoms and volume at 0 K. Springs kept the hot anions from pairing. So fast a quench leaves more disorder than a real glass has, and the composition may really crystallise or unmix.", "cell": "Number 6 of 6. One cell's values scatter about the glass's.", "atoms_in_the_cell": {"Ga": 26, "Ge": 11, "O": 61}, "structure": {"method": "A learned potential's quench, last relaxed in r²SCAN+rVV10 by our DFT code.", "cubic_cell_side_angstrom": 10.675, "positions_angstrom": {"Ga": [[6.34, 8.37, 7.08], [0.4, 6.44, 8.64], [7.68, 10.56, 6.05], [9.38, 4.38, 10.25], [3.49, 7.55, 6.43], [4.52, 0.08, 6.46], [5.52, 3.8, 2.38], [7.52, 5.62, 0.98], [1.15, 6.13, 0.85], [10.33, 10.59, 8.18], [9.14, 2.5, 7.72], [8.03, 5.88, 8.28], [2.49, 4.44, 7.16], [3.8, 1.97, 9.02], [9.46, 7.88, 6.28], [3.8, 7.82, 1.53], [2.85, 4.95, 2.8], [10.33, 3.56, 2.05], [1.58, 10.16, 2.5], [1.02, 2.67, 9.74], [0.6, 5.14, 5.22], [9.44, 6.43, 3.05], [2.31, 1.9, 4.87], [1.22, 9.96, 5.65], [5.18, 5.68, 7.69], [6.68, 0.86, 3.57]], "Ge": [[9.73, 1.75, 4.74], [1.29, 7.72, 3.84], [1.62, 9.24, 10.18], [7.5, 0.12, 9.18], [5.08, 2.92, 5.92], [6.64, 8.45, 2.29], [8.11, 4.48, 5.27], [5.64, 6.17, 4.23], [6.57, 3.22, 9.64], [4.75, 10.18, 10.66], [3.18, 1.78, 1.54]], "O": [[3.32, 8.92, 0.0], [1.11, 7.53, 10.06], [5.44, 8.5, 0.95], [9.27, 3.11, 5.86], [8.42, 6.07, 10.11], [10.29, 7.2, 4.74], [4.76, 1.77, 7.27], [1.96, 6.02, 4.17], [3.4, 6.31, 7.81], [4.3, 0.42, 1.46], [0.35, 7.15, 2.29], [5.01, 2.75, 10.16], [4.31, 4.31, 6.68], [5.98, 0.29, 5.26], [1.77, 3.64, 5.5], [2.17, 1.23, 2.92], [5.4, 7.66, 3.34], [9.14, 4.2, 8.41], [4.58, 8.97, 6.86], [10.49, 9.4, 6.67], [0.97, 5.57, 7.04], [10.06, 2.2, 3.13], [0.03, 1.79, 8.46], [2.44, 3.21, 8.54], [5.84, 5.35, 1.49], [9.69, 4.86, 4.24], [8.96, 0.78, 7.01], [2.09, 8.2, 5.51], [0.53, 5.15, 9.99], [5.21, 6.7, 5.85], [4.12, 0.17, 9.16], [4.12, 2.32, 4.61], [4.52, 4.92, 3.75], [9.06, 10.13, 9.43], [6.57, 2.45, 2.82], [10.33, 2.92, 0.29], [8.38, 0.68, 4.48], [7.96, 7.29, 2.11], [6.49, 10.56, 10.55], [2.99, 6.21, 1.37], [9.23, 5.06, 1.72], [6.43, 4.52, 8.46], [0.58, 1.14, 5.32], [7.2, 5.39, 3.97], [2.41, 1.82, 10.65], [2.67, 8.59, 2.8], [0.92, 10.09, 0.85], [6.76, 3.29, 5.67], [7.78, 8.65, 5.91], [8.09, 5.8, 6.39], [7.52, 1.92, 8.83], [9.54, 7.16, 7.98], [2.8, 0.28, 5.79], [6.69, 10.14, 7.74], [0.62, 9.48, 3.9], [7.64, 3.69, 0.24], [1.37, 10.01, 8.69], [7.09, 10.01, 2.69], [6.42, 7.01, 8.25], [3.73, 3.36, 1.99], [1.23, 4.49, 2.0]]}}, "density": {"method": "The volume that VASP's r²SCAN+rVV10 gave after the learned potential's quench.", "known_error": "It was 4% from the measured density (root mean square) in 45 oxide glasses and dense films.", "g_per_cm3": 4.9}, "thermal_conductivity": {"method": "Calculated by the harmonic theory of Allen and Feldman, in r²SCAN+rVV10 without spin, by our plane-wave PAW DFT code. That relaxed the cell's atoms again at its volume, to 0.003 eV/Å, and found its force constants by perturbation theory, at 500 eV and Γ. They were interpolated to 4×4×4 wavevectors, with the long-ranged forces of the Born charges. A mode's diffusivity sums its couplings to the others by the heat flux, and we gave that sum's delta function a Gaussian's standard deviation of 1.2 meV, which is four spacings of the lower half of the modes. The modes have Bose–Einstein statistics, and the structure is frozen at every temperature. Anharmonicity, the long free paths of sound waves, any electrons' heat and a film's interfaces are left out.", "known_error": "It usually reads low, and it failed its check on films. For about 55 bulk oxide glasses at room temperature, it gave a median 0.8 of the measured value, and 0.65 to 1.1 for eight in ten. About a quarter of those were measured as diffusivities, which we multiplied by our own heat capacities. For 19 oxide and nitride films the median was 0.8 too, but that range was 0.5 to 1.6, and it predicted the changes between one laboratory's films no better than assuming none. In–Zn and In–Ga–Zn oxides read 0.45 to 0.75, and no oxide of Hf or Zr could be checked. Other temperatures are nearly unchecked, and the cold values can be much lower still, as Si₃N₄'s was at 100 K.", "at_300_k_w_per_m_k": 0.78, "along_x_y_and_z_at_300_k_w_per_m_k": [0.837, 0.816, 0.688], "by_temperature_w_per_m_k": {"100 K": 0.424, "150 K": 0.569, "200 K": 0.665, "250 K": 0.733, "300 K": 0.78, "400 K": 0.84, "500 K": 0.874, "600 K": 0.894}}, "dielectric_response": {"method": "Perturbation theory in r²SCAN+rVV10 by our DFT code, on a shifted 2×2×2 mesh, with the ions' part from the harmonic modes at Γ. One soft mode can dominate that part in a cell.", "known_error": "These weren't themselves checked against measurements. In 356 oxide cells both constants were a median 2% above those of a method in VASP, whose static constant erred by about 25% against measured oxides. That one was 1.6 to 1.8 times too high for five of nine films with much La or Zr, and only 0.4 to 0.6 of the four highest measured constants, those of Nb₂O₅, SrTa₂O₆, LaLuO₃ and a bismuth borate.", "electronic_dielectric_constant": 3.37, "static_dielectric_constant": 10.5, "mean_born_charges_e": {"Ga": 2.98, "Ge": 3.5, "O": -1.9}}, "run_times": ["r²SCAN+rVV10 relaxation, perturbation theory with a field and Allen–Feldman sums in our DFT code (98 atoms): 566 s on 16 vCPUs (AMD EPYC)."]}